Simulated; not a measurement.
{"formula": "Mg2Ag3", "space_group": "C2/m", "property": "optical response and colour of a metal", "method": {"name": "r²SCAN", "program": "dft", "known_error": "In our tests on 21 metals, its reflectance near 633 nm missed the measured one by 4 percentage points in the median, but by 19 to 28 in copper, TiN and AuAl₂, and in an earlier test by 38 in VN."}, "notes": ["The spectrum is that of independent particles, without local fields or spin–orbit coupling. The free electrons' damping isn't calculated, but taken as 0.1 eV. The transitions between bands are smeared by 0.1 eV, and their lifetimes, which would smooth peaks and dips, are left out.", "A reflectance is a flat surface's at normal incidence, and the colour is that of its mirror reflection in daylight. They and ε are means over polarisations. The film is free-standing and has that mean ε, and the sunlight is AM1.5G. The sphere is far smaller than the wavelength, and a value for a range is a mean over photon energy. The dip is the lowest clear local minimum from 390 to 750 nm, and its place is only rough.", "r²SCAN puts the filled d bands of Ag too high, so any transitions from them begin too low, in a true metal by some tenths of an eV.", "The lowest plasmon is taken as the first energy at which ε₁ rises through zero with an ε₂ under 2, or under 5 if that zero is sharp. The strongest peak of energy loss can lie far higher. Over 8 eV ε₁ often grazes zero, so the plasmon can be many eV wide, and another zero could have counted. Its energy hasn't been tested against measurement."], "caution": "The crystal's structure or ground state is in some doubt; see the notes after the results.", "structure": {"cell": {"a": 9.191, "b": 4.074, "c": 6.518, "beta": 133.15}, "sites": [["Mg", "4i", 0.4136, 0, 0.2053], ["Ag", "2a", 0, 0, 0], ["Ag", "4i", 0.199, 0, 0.6056]], "relaxed_in": "r²SCAN", "starting_structure": "a calculated one from the Alexandria database"}, "values": {"unscreened_plasma_energy_of_free_electrons_eV": 7.87, "least_unscreened_plasma_energy_over_polarisations_eV": 7.64, "polarisation_of_plasmon_and_onset": "none, as they are those of the mean ε", "lowest_plasmon_eV": 8.29, "interband_onset_eV": null, "reflectance_percent": {"450 nm": 71, "550 nm": 63, "633 nm": 71, "650 nm": 77}, "permittivity_at_633_nm": {"ε1": -9.7, "ε2": 7.5}, "dip_in_reflectance": {"wavelength_nm": 580, "reflectance_percent": 61}, "interband_ε2": {"0.5 eV": 42, "0.75 eV": 52, "1 eV": 25, "1.25 eV": 11, "1.5 eV": 5.9, "2 eV": 7.7, "3 eV": 7.0, "5 eV": 2.7}, "plasmonic_quality_−ε1/ε2_at_633_nm": 1.3, "colour_CIELAB": {"L*": 84, "a*": 3, "b*": -5, "C*": 6}, "sunlight_absorbed_by_an_opaque_piece_percent": 19, "daylight_through_a_10_nm_film_percent": 31, "width_of_hyperbolic_range_eV": 0.0, "absorption_of_a_small_sphere_in_water_um2_per_um3": {"400 to 700 nm": 18, "700 to 1350 nm": 1.4}, "mean_interband_ε2_from_800_to_2500_nm": 28}, "ground_state": {"method": "r²SCAN", "program": "dft", "energy_above_hull_meV_per_atom": 22, "magnetic_order": "none"}, "notes_on_the_results": {"notes": ["The free electrons' plasma energy is 7.87 eV (8.3 at 19° from a, 7.7 along b and 7.6 at 62° from c). With the transitions between bands, the lowest plasmon lies at 8.29 eV, where the mean ε₁ rises through zero and ε₂, with the free electrons' part, is 1.5.", "Up to 8 eV, the mean ε₂ of the transitions between bands has local peaks of 60 at 0.7 eV and 13 at 2.3 eV. It is already over 1 at 0.3 eV, the lowest energy that is looked at, so no onset is given. A clear window, in which it stays under 1 just above the plasmon, is looked for only where the plasmon lies under 5 eV.", "At 633 nm, depending on the polarisation, the reflectance runs from 70 to 73%, a contrast of 4 points by the unrounded values.", "Between 0.5 and 5 eV, a small sphere of it in water absorbs with its most prominent peak at 4.20 eV, where its cross-section for each volume is 185 μm² per μm³ and ε is −3.6 + 2.3i for the polarisation that absorbs most. The sphere's plasmon needs ε₁ near −3.5 and a small ε₂.", "From 7.89 eV to 8 eV, the highest that is looked at, ε₁ is negative for one polarisation and positive for another. But to count as hyperbolic it has to be larger in size than ε₂ in both, and no such range is 0.05 eV wide. Within that stretch it comes nearest at 7.99 eV, where ε is −0.24 + 1.5i nearly perpendicular to the bc plane and 0.05 + 1.6i along b.", "The remaining notes are on the crystal's structure and ground state.", "Another structure of this formula, one from Alexandria in space group I4/mmm, lies 10 meV per atom below the crystal."]}, "run_times": {"this_property": ["r²SCAN single point with independent-particle optics (5 atoms, 768 k-points, 384-point k-mesh for the optics, 67 bands, k·p interpolation between the k-points): 61 s on 4 vCPUs (AMD EPYC)."]}}